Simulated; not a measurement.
{"formula": "Sr2AgGaF8", "space_group": "C2/m", "property": "band gap", "method": {"name": "HSE06, without phonons or spin–orbit coupling, but for the values that name the coupling", "program": "dft", "known_error": "In our tests on ten ionic halides to which it gave 4 to 6 eV, HSE06 was 1.1 to 2.6 eV narrower than the measured band gap."}, "notes": ["Coordinates of k are in the reciprocal axes of the conventional cell."], "values": {"band_gap_eV": 4.71, "gap_type": "indirect", "valence_top_at": "zone-boundary point k = (0.5, 0.5, −0.5)", "conduction_bottom_at": "Γ", "least_direct_gap_eV": 4.97, "least_direct_gap_at": "Γ", "band_gap_with_spin_orbit_eV": 4.68}, "structure": {"cell": {"a": 6.766, "b": 7.096, "c": 7.748, "beta": 94.69}, "sites": [["Ag", "2a", 0, 0, 0], ["Sr", "4i", 0.4431, 0, 0.7393], ["Ga", "2c", 0, 0, 0.5], ["F", "4i", 0.2694, 0, 0.4502], ["F", "4i", 0.3109, 0, 0.0188], ["F", "8j", 0.067, 0.1801, 0.6774]], "relaxed_in": "r²SCAN", "starting_structure": "a calculated one from the Alexandria database"}, "ground_state": {"method": "r²SCAN", "program": "dft", "energy_above_hull_meV_per_atom": 59, "band_gap_eV": 3.36, "magnetic_order": "none"}, "notes_on_the_results": {"notes": ["The gap with spin–orbit coupling is HSE06's, less the 0.03 eV that the coupling takes from the gap in r²SCAN on this structure."]}, "run_times": {"this_property": ["HSE06 single point with band energies (12 atoms, 30 k-points, bands at 4 k-points): 15 s on 16 vCPUs (AMD EPYC).", "r²SCAN+SOC single point with band energies (12 atoms, 75 k-points, with a search for the band edges over many further k-points): 10 s on 16 vCPUs (AMD EPYC).", "Together these used 6.7 vCPU-minutes.", "Of these, the runs added for a study of the band edges with spin–orbit coupling (methods run: r²SCAN+SOC) used 2.7 vCPU-minutes.", "A calculation may also rest on runs that weren't added for it."]}}